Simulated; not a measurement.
{"formula": "B3N3Cl6", "space_group": "R3", "property": "refractive index and optical absorption", "method": {"name": "r²SCAN+rVV10 by independent particles, moved to HSE06's gap, without excitons, local fields, phonons or spin–orbit coupling", "program": "dft", "known_error": "In our tests on three crystals of molecules or rare-gas atoms the refractive index was 6 to 9% too high, partly because their relaxed cells are denser than the measured ones."}, "notes": ["Local fields, which are strong in a molecule or a molecular ion, would lower the index most along its bonds, and can halve the birefringence.", "The onsets rest on HSE06's gap, which is too narrow in such crystals, and leave out excitons, which lower a real edge and so take back much of that error, or reverse it. In our two tests, that gap lay 0.3 and 0.4 eV above the measured edge of absorption.", "Coordinates of k are in the reciprocal axes of the conventional cell.", "The remaining notes are on the crystal's structure and ground state.", "In a crystal of molecules, the gap in r²SCAN+rVV10 was typically 35 to 45% narrower than by G₀W₀ in our tests."], "structure": {"cell": {"a": 8.767, "c": 9.835}, "sites": [["B", "9b", 0.0657, 0.8755, 0], ["N", "9b", 0.1821, 0.063, 0.9993], ["Cl", "9b", 0.0674, 0.263, 0.6651], ["Cl", "9b", 0.1423, 0.7266, 0.0046]], "relaxed_in": "r²SCAN+rVV10", "starting_structure": "a measured one from the Crystallography Open Database"}, "values": {"refractive_index_at_long_wavelengths": 1.74, "electronic_permittivity": 3.03, "refractive_index_at_589_nm": 1.77, "refractive_index_at_589_nm_by_polarisation": {"across c": 1.85, "along c": 1.58}, "birefringence_at_long_wavelengths": 0.254, "birefringence_at_589_nm": 0.271, "abbe_number": 44, "onset_of_direct_absorption_at_1_per_μm_eV": 5.31, "onset_above_band_gap_eV": 1.18, "onset_of_direct_absorption_at_10_per_μm_eV": 6.34, "direct_absorption_at_589_nm_per_μm": 0, "efficiency_of_an_ideal_solar_cell_0.5_μm_thick_by_direct_absorption_percent": 0.0}, "ground_state": {"method": "r²SCAN+rVV10", "program": "dft", "energy_above_hull_meV_per_atom": 309, "magnetic_order": "none"}, "notes_on_the_results": {"notes": ["Every transition is moved up by 1.22 eV, which makes the least direct gap 4.19 eV, as in HSE06. The band gap in HSE06 is 4.13 eV, and without phonons nothing is absorbed between the two.", "The transition across r²SCAN+rVV10's least direct gap, at a point near k = (0, 0, 0.11), is forbidden or nearly so: its Kane energy 2|p|²/m is under 0.01 eV. The first transition at that point whose mean Kane energy is 1 eV or more lies 2.44 eV higher.", "Direct absorption that is under 1 per μm, but can still matter in a thick piece, begins at the least direct gap of 4.19 eV.", "Some polarisation reaches 1 per μm at 5.30 eV, and at 5.82 eV all of them do, a spread of 0.52 eV. By axis, it is first reached at 5.30 eV across c and 5.82 eV along c. In between, the strongest absorption falls back to 1.1 per μm, at 5.81 eV.", "Up to 11 eV, the mean ε₂, smoothed by 0.1 eV, has peaks of 3.8 at 6.6 eV, 2.5 at 8.6 eV and 4.6 at 10.3 eV.", "The remaining notes are on the crystal's structure and ground state.", "Its volume ends 6% smaller than in the measured structure from which it began. The calculation leaves out thermal and zero-point expansion."]}, "run_times": {"this_property": ["HSE06 single point with band energies (12 atoms, 54 k-points, bands at 3 k-points): 31 s on 16 vCPUs (Intel Xeon).", "r²SCAN+rVV10 single point with independent-particle optics (12 atoms, 81 k-points, 77 bands, k·p interpolation between the k-points): 30 s on 4 vCPUs (Intel Xeon).", "r²SCAN+rVV10 single point with independent-particle optics (12 atoms, 81 k-points, 1 k-point for the optics, 22 empty bands): 22 s on 4 vCPUs (Intel Xeon).", "Together these used 12 vCPU-minutes."]}}